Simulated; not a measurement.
{"film": "amorphous In–Ga–Zn oxide (In:Ga:Zn = 5:1:6)", "defect": "one H in an oxygen vacancy", "series": "Single H atoms in oxygen vacancies in amorphous In–Ga–Zn oxide (In:Ga:Zn = 5:1:6), from site to site", "method": "Plane-wave PAW DFT in our DFT code, at the one k-point (¼, ¼, ¼) and at the film's own fixed lattice. r²SCAN found the structures, with the middle of a smooth cutoff at 330 eV in the searches and then at 540 eV. HSE06, DD-PBE0 and HISS are single points at those structures, at 510 eV. DD-PBE0 has 1/ε∞ = 0.256 of exact exchange, by the film's calculated ε∞, and HISS is a double range-separated hybrid. An even number of electrons was relaxed without spin, and then tested for a lower magnetic state in r²SCAN, but in the hybrids only at saddles with a narrow gap. \"HSE06, relaxed\" is no single point, but has each structure converged again in HSE06. At each charge DFT relaxed starting structures about the site, and for a full shell that stayed there a learned potential proposed more. The lowest form at the site was taken, which needn't be the lowest in the cell. Where hops were searched, it then settled, step by step, into any lower minimum that it reaches with its electrons kept, either over less than 0.2 eV or, if that minimum is no hop away, by a way no higher than its lowest hop. Values are for the settled form unless they say otherwise. Only forms with the H on metal were searched, and a hydroxyl beside trapped electrons may lie lower. Further electrons count as the defect's if a metal within 4.2 Å of the H has a good share of them, so their trap may be a new bond beside it. Some starts at −1 moved metals or an O by 1 to 3 Å to make room for one, and how fast such a form arises is unknown. The learned potential followed up only the first round of those starts, and only where that gave a new or lower form. A formation energy has the Fermi level at the conduction edge, counts O from ½O₂ and H from ½H₂ at rest, and has Kumagai and Oba's correction for a charge's images. A level (q/q′) is the Fermi level at which those charges tie. Levels are counted from the same method's conduction edge in the perfect cell, with its atoms at rest, so a negative one is in the gap and a positive one in the band. That edge is at Γ, from a 2×2×2 mesh. Electrons that spread over more than a quarter of the atoms are the band's, and give no value. Atoms' shares and charges, lengths and harmonic wavenumbers are r²SCAN's. A free energy adds the ideal gas and three modes for each atom that comes or goes, and no other change in the film's vibrations or edges. To see whether the glass itself had relaxed, each full shell's form was undone, with any missing O put back in the best of up to 25 holes. A form one hop away wasn't, and may include such a gain. It's the end of one of the lowest few hops, and others may end lower. In, Ga and Zn count as bonded to O within 2.65, 2.35 and 2.5 Å, and to H within 2.45, 2.2 and 2.25. A bond to O is broken or made if it passes that by 0.15 Å on both sides. Coordinates are in Å from the O, the vacant site, the H or the middle of two H.", "film's_making": "The film is modelled by 7 cubic, periodic and stoichiometric cells of 162 atoms, with no surface and no hydrogen of their own. A learned potential cooled each from a melt, at 10 K/ps from 1,900 to 700 K, at no pressure. 1 more of this film's cells was dropped for beginning to crystallise. r²SCAN relaxed the cells to zero pressure, though a cube keeps a shear stress of about 1 GPa, and aged them: it put a vacancy (neutral, and +2) or a proton at each O, or a hydride beside each metal atom, relaxed, undid that and relaxed again, and kept any form that was over 0.04 eV lower with no O–O or metal–metal bond. A wider search can still find lower ones. A sputtered or ALD film isn't made so, and its structure may differ.", "known_errors": "At 34 sites r²SCAN's search was repeated with twice the effort and another seed. Of their 60 forms, 49 kept their energy within 0.05 eV. Seven came out lower, by up to 0.4 eV (about 30% of r²SCAN's gap), and four higher, by up to 0.75. Forms in five compositions were relaxed again in cells eight times as large, in r²SCAN at the lower cutoff and with no new search. Some bare vacancies then gave their electrons to the band, and fell by 0.4 to 1.5 eV (30% of r²SCAN's gap or more), so the small cell can hold forms that a film wouldn't. They were all three neutral ones whose filled level lay within 0.3 eV of the conduction edge, three of 13 from there to 0.7, and seven of nine at +1 within 0.6, but none of 13 deeper forms. With electrons kept at the defect, 39 levels moved by 0.05 eV (root mean square; 4% of that gap), and 81 formation energies by 0.06, but 20 others, in which more than five atoms move over 0.5 Å, by 0.18 (15%). At the same structures, 16 r²SCAN levels differed in VASP by 0.04 eV, and 40 formation energies by 0.07 (root mean squares; 3 and 5% of the gap). From each method's conduction edge, 29 levels lay on average 0.57 eV higher in r²SCAN than in the RPA with G₀W₀'s edge, and 0.40 higher in HSE06 (19 and 14% of G₀W₀'s gap). DD-PBE0's and HISS's differed from the RPA's by 2 and 5% of it (root mean squares), though their gaps are 17% wider. Those tests were made before starts that rearrange the film were added at −1. With about twice the starts, that form's energy then stayed within 0.05 eV at 11 of 16 sites, fell at two, by up to 0.7 eV (about half of r²SCAN's gap), and rose at three, by up to 0.5. In cells eight times as large, 20 forms with two electrons trapped beside one H were relaxed again too. Five of the nine whose filled level lay over r²SCAN's conduction edge or within 0.3 eV of it gave them to the band, but none of 11 deeper ones. With their electrons kept, their levels moved by 0.05 eV (root mean square; 3% of r²SCAN's gap). ", "lab_check": "We found no measured thermodynamic level or formation energy of this defect in an amorphous film, so those and their trends with composition are unchecked. In crystalline ZnO, r²SCAN makes H on an O site a shallow donor, as is observed. Five of hydrogen's harmonic wavenumbers in crystalline ZnO and In₂O₃ were 5.3% from measured ones in r²SCAN (root mean square, with the stretches' anharmonicity taken out), which just misses our bar of 5%. This defect's two were 8% low and 5% high. HSE06's gap of amorphous InGaZnO₄ is 21% under measured ones, and DD-PBE0's and HISS's are 8 to 9% over.", "cell": {"atoms": "In30 Ga6 Zn36 O90", "side_Å": 12.78, "film's_density_g/cm³": 6.14}, "site": "cell 5, site 123 (In3Ga), an O that was chosen at random, apart from its cell's others", "that_O_in_the_perfect_film": {"its_metals_(and_how_many_O_each_has)": "Ga at 1.83 Å (4 O), In at 2.17 Å (5 O), In at 2.20 Å (5 O), In at 2.65 Å (5 O)", "Bader_charge_e": -1.31, "electron's_potential_energy_over_the_mean_at_O_eV": 0.4, "atoms_within_3.5_Å_xyz": "O 0.00 0.00 0.00; Ga -0.02 -1.17 -1.41; In 1.35 0.51 1.62; In -2.18 0.13 0.23; In -0.08 2.61 -0.44; O 0.02 2.13 1.59; O -1.87 -1.63 -1.08; O -2.05 1.98 -0.67; O 1.66 2.05 -1.38; O -2.03 -0.53 2.13; O 2.94 -0.16 0.51; O 0.37 -0.40 -3.02; O 0.64 -2.86 -0.99"}, "cell's_gap_eV": {"r²SCAN": 1.11, "HSE06": 2.16, "DD-PBE0": 2.91, "HISS": 3.03, "HSE06, relaxed": 2.22}, "calculated_static_permittivity_in_the_correction": 13.6, "charges": [{"charge": "+1", "starting_structures": "27", "hydrogen_is": "H on metal", "hydrogen": [{"nearest_O_Å": 2.622, "its_metals": "Ga at 1.62 Å (3 O), In at 2.26 Å (4 O)", "Bader_charge_e": -0.47}], "from_the_chosen_site_Å": 0.32, "film's_change": {"furthest_move": "O by 0.63 Å", "move_over_0.5_Å": "1 O", "bonds_broken": "1 Zn–O", "bonds_made": "1 Ga–O"}, "atoms_within_3.5_Å_xyz": "H 0.00 0.00 0.00; Ga -0.21 -0.96 -1.29; In 1.23 0.70 1.77; O -2.06 -1.34 -0.91; In -2.59 0.37 0.30; O -0.26 2.12 1.60; O 2.63 -0.02 0.50; O 1.34 2.18 -1.25; O 0.41 -2.68 -0.90; O 0.12 -0.21 -2.91; In -0.32 2.99 -0.32; O -2.22 -0.32 2.14; O -2.23 2.16 -0.60; Zn 1.59 1.05 -2.79", "H's_wavenumbers_cm⁻¹": [1667, 736, 598], "formation_energy_eV": {"r²SCAN": 2.54, "HSE06": 2.58, "DD-PBE0": 2.92, "HISS": 3.22, "HSE06, relaxed": 2.61}, "of_which_the_images'_correction_in_r²SCAN_eV": 0.09, "to_add_for_a_free_energy_eV": {"for its H, against 0.05 bar of H₂": {"100 °C": 0.3, "250 °C": 0.42}, "note": "Those two gases can't be in equilibrium together. In H₂, water sets a far lower potential for O, which wasn't calculated."}}, {"charge": "0", "starting_structures": "12, of which 6 gave electrons to the conduction band", "hydrogen_is": "H on metal", "hydrogen": [{"nearest_O_Å": 2.531, "its_metals": "Ga at 1.83 Å (4 O), In at 2.02 Å (4 O)", "Bader_charge_e": -0.5}], "trapped_electrons": {"of_the_highest_filled_level": "In with 4 O has 16% (and gains 0.33 e), In with 4 O has 14% (and gains 0.33 e)", "closest_of_those_metals": "In–In at 3.33 Å, against 3.83 in the perfect film"}, "from_the_chosen_site_Å": 0.68, "film's_change": {"furthest_move": "O by 2.54 Å", "move_over_0.5_Å": "5 O, 1 Ga, 1 In and 2 Zn", "bonds_broken": "6 In–O, 1 Ga–O and 2 Zn–O", "bonds_made": "4 In–O, 2 Ga–O and 3 Zn–O"}, "trapped_electrons'_Kohn–Sham_level_eV": {"r²SCAN": -0.3, "HSE06": -0.89, "DD-PBE0": -1.59, "HISS": -1.47, "HSE06, relaxed": -0.83}, "formation_energy_eV": {"r²SCAN": 4.72, "HSE06": 4.74, "DD-PBE0": 4.77, "HISS": 5.37, "HSE06, relaxed": 4.72}}, {"charge": "−1", "starting_structures": "110, of which 76 gave electrons to the conduction band and 2 went to another place or bonding", "hydrogen_is": "H on metal", "hydrogen": [{"nearest_O_Å": 2.528, "its_metals": "Ga at 1.81 Å (4 O), In at 2.04 Å (4 O)", "Bader_charge_e": -0.51}], "trapped_electrons": {"of_the_highest_filled_level": "In with 4 O has 15% (and gains 0.58 e), In with 4 O has 13% (and gains 0.51 e)", "closest_of_those_metals": "In–In at 2.92 Å, against 3.83 in the perfect film"}, "from_the_chosen_site_Å": 0.67, "film's_change": {"furthest_move": "O by 2.59 Å", "move_over_0.5_Å": "4 O, 2 In, 1 Ga and 2 Zn", "bonds_broken": "6 In–O, 1 Ga–O and 2 Zn–O", "bonds_made": "4 In–O, 2 Ga–O and 3 Zn–O"}, "atoms_within_3.5_Å_xyz": "H 0.00 0.00 0.00; Ga -0.10 -1.06 -1.47; In -1.93 0.47 0.44; O -1.95 -0.57 -1.50; O 0.84 -2.45 -0.55; O -1.55 -0.23 2.34; O 0.73 0.02 -2.73; O -1.70 2.46 -0.10; In 1.84 0.88 2.20; O 0.45 2.38 1.98; O 1.92 2.38 -0.79; In 0.21 3.20 0.02; O 3.21 0.14 0.93; Zn 2.17 1.19 -2.30", "H's_wavenumbers_cm⁻¹": [1087, 1025, 679], "trapped_electrons'_Kohn–Sham_level_eV": {"r²SCAN": -0.22, "HSE06": -0.85, "DD-PBE0": -1.55, "HISS": -1.38, "HSE06, relaxed": -0.91}, "formation_energy_eV": {"r²SCAN": 4.71, "HSE06": 4.45, "DD-PBE0": 4.15, "HISS": 4.71, "HSE06, relaxed": 4.4}, "of_which_the_images'_correction_in_r²SCAN_eV": 0.06, "to_add_for_a_free_energy_eV": {"note": "Those two gases can't be in equilibrium together. In H₂, water sets a far lower potential for O, which wasn't calculated."}}], "level_(+1/−1)_from_the_conduction_edge_eV": {"r²SCAN": 1.08, "HSE06": 0.94, "DD-PBE0": 0.62, "HISS": 0.74, "HSE06, relaxed": 0.9}, "stable_charge_at_the_conduction_edge,_before_any_hop": {"r²SCAN": "+1", "HSE06": "+1", "DD-PBE0": "+1", "HISS": "+1", "HSE06, relaxed": "+1"}, "those_methods_agree_on_it": true, "formation_energy_of_this_site's_vacancy_with_no_H,_before_any_settling_elsewhere,_by_charge_eV": {"+2": {"r²SCAN": 2.25, "HSE06": 2.44, "DD-PBE0": 3.12, "HISS": 3.54, "HSE06, relaxed": 2.5}}, "energy_of_filling_it_from_H₂,_for_each_H,_with_electrons_at_the_conduction_edge_eV": {"from charge +2 to +1": {"r²SCAN": 0.29, "HSE06": 0.13, "DD-PBE0": -0.21, "HISS": -0.32, "HSE06, relaxed": 0.11}}, "notes": ["At charge 0, in r²SCAN, the highest filled level lies over the conduction edge or within 0.6 eV of it, so in a larger cell the band may take its electrons.", "At charge 0, the program warns of unconfirmed_state in HSE06, DD-PBE0, HISS and relaxed HSE06.", "At charge −1, in r²SCAN, the highest filled level lies over the conduction edge or within 0.3 eV of it, so in a larger cell the band may take its electrons.", "At charge −1, the film doesn't go back once the defect is undone, but in r²SCAN stays 0.94 eV over where it began."], "note_on_the_runs": "A run of rough relaxations has up to four, with the time of all and the steps of the longest.", "run_times": ["rough r²SCAN relaxations of a search, in our DFT code, 14 runs (162 atoms): 46 to 360 s each on 8 vCPUs (AMD EPYC, Intel Xeon).", "relaxations with a learned potential, and not DFT, 2 runs (162 atoms): 6 s each on one shared H100.", "rough r²SCAN relaxations of a search, in our DFT code, 58 runs (162 atoms): 134 to 2,483 s each on 4 vCPUs (AMD EPYC, AMD EPYC 9755, Intel Xeon).", "r²SCAN relaxation and single point, in our DFT code, 6 runs (162 atoms): 145 to 1,004 s each on 8 vCPUs (AMD EPYC, AMD EPYC 9755, Intel Xeon).", "single points in HSE06, DD-PBE0, HISS, with the search for lower states, in our DFT code, 3 runs (162 atoms): 39 to 149 s each on one H100.", "HSE06 relaxation and single point, in our DFT code, 3 runs (162 atoms): 23 to 63 s each on one H100.", "single points in HSE06, DD-PBE0, HISS, with the search for lower states, in our DFT code, 2 runs (162 atoms): 37 to 48 s each on one H200.", "HSE06 relaxation and single point, in our DFT code, 2 runs (162 atoms): 19 to 26 s each on one H200.", "r²SCAN force constants by finite differences, in our DFT code, 3 runs (162 atoms): 134 to 232 s each on 8 vCPUs (AMD EPYC, AMD EPYC 9755).", "the molecule O₂ in each method, in our DFT code (2 atoms): 66 s on one H200.", "the molecule H₂ in each method, in our DFT code (2 atoms): 73 s on one H200.", "r²SCAN relaxation and single point, in our DFT code (162 atoms): 17 s on one H200.", "single points in r²SCAN, HSE06, DD-PBE0, HISS, with the search for lower states, in our DFT code (162 atoms): 128 s on one H200.", "single points in HSE06, with the search for lower states, in our DFT code (162 atoms): 34 s on one H200."]}